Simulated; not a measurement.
{"formula": "Rb2KTaSe4", "space_group": "I-42m", "property": "refractive index and optical absorption", "method": {"name": "r²SCAN+rVV10 by independent particles, moved to HSE06's gap, without excitons, local fields, phonons or spin–orbit coupling", "program": "dft", "known_error": "In our tests on 54 crystals with direct gaps over 1.2 eV, it missed the refractive index measured below the gap by 3% on average, while Abbe numbers were about a quarter too high, and absorption near the edge was often only half the measured."}, "notes": ["The onsets share the error of HSE06's gap. In our tests on 150 semiconductors to which it gave 1 to 4 eV, HSE06 missed the measured gap by 0.3 eV on average, and was up to about 1 eV too narrow in ionic ones.", "Coordinates of k are in the reciprocal axes of the conventional cell.", "The remaining notes are on the crystal's structure and ground state.", "The gap in r²SCAN+rVV10 is typically 20 to 30% too narrow, by our tests."], "caution": "Some of these results are doubtful; see the notes after them.", "structure": {"cell": {"a": 8.242, "c": 7.935}, "sites": [["Rb", "4c", 0, 0.5, 0], ["K", "2a", 0, 0, 0], ["Ta", "2b", 0, 0, 0.5], ["Se", "8i", 0.1682, 0.1682, 0.3234]], "relaxed_in": "r²SCAN+rVV10", "starting_structure": "a calculated one from the Open Quantum Materials Database"}, "values": {"refractive_index_at_long_wavelengths": 2.11, "electronic_permittivity": 4.47, "refractive_index_at_589_nm": 2.26, "birefringence_at_long_wavelengths": 0.001, "birefringence_at_589_nm": 0.003, "abbe_number": 8.4, "onset_of_direct_absorption_at_1_per_μm_eV": 2.89, "onset_above_band_gap_eV": 0.02, "onset_of_direct_absorption_at_10_per_μm_eV": 3.24, "direct_absorption_at_589_nm_per_μm": 0, "efficiency_of_an_ideal_solar_cell_0.5_μm_thick_by_direct_absorption_percent": 5.8}, "ground_state": {"method": "r²SCAN+rVV10", "program": "dft", "energy_above_hull_meV_per_atom": 37, "magnetic_order": "none"}, "notes_on_the_results": {"notes": ["Every transition is moved up by 0.53 eV, which makes the least direct gap 2.88 eV, as in HSE06. That is also its band gap.", "The transition across r²SCAN+rVV10's least direct gap, at the zone-boundary point k = (1, 0, 0), is allowed: its Kane energy 2|p|²/m is 1.52 eV, as a mean over polarisations (2.3 across c and 0.00 along c). That is summed over the 2 transitions within about 0.03 eV of the lowest.", "Some polarisation reaches 1 per μm at 2.88 eV, and at 2.97 eV all of them do, a spread of 0.09 eV. By axis, it is first reached at 2.88 eV across c and 2.97 eV along c.", "Up to 10 eV, the mean ε₂, smoothed by 0.1 eV, has 6 peaks, of which the lowest in energy and the most prominent are 4.5 at 3.9 eV, 7.9 at 4.6 eV, 5.8 at 5.3 eV and 6.7 at 7.1 eV.", "Sunlight (AM1.5G) offers 2.6 mA/cm² above the band gap of 2.88 eV, of which a film 500 nm thick on a mirror, with no reflection at its front, absorbs 2.5. With only the radiative loss of a perfect absorber with that gap, a film's efficiency would be 5.8%.", "Spin–orbit coupling, which is left out, narrows the least direct gap by 0.08 eV, and may move the onsets by as much."]}, "run_times": {"this_property": ["HSE06 single point (8 atoms, 32 k-points): 23 s on 16 vCPUs (Intel Xeon).", "r²SCAN+rVV10 single point with independent-particle optics (8 atoms, 4×4×4 k-mesh, 104 bands, k·p interpolation between the k-points): 31 s on 4 vCPUs (AMD EPYC).", "r²SCAN+rVV10 single point with independent-particle optics (8 atoms, 4×4×4 k-mesh, 1 k-point for the optics, 22 empty bands): 27 s on 4 vCPUs (Intel Xeon).", "Together these used 10 vCPU-minutes."]}}